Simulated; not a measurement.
{"formula": "YZr2Zn6", "space_group": "P6/mmm", "property": "electric field gradients and quadrupole couplings", "method": {"name": "r²SCAN", "program": "dft", "known_error": "In our tests on 74 crystals, 83 quadrupole couplings of various elements lay typically 10% from the measured ones, and within 25% four times in five, though small ones can be far off."}, "notes": ["The gradients are for atoms at rest. Vzz is the tensor's principal value of largest size. A coupling is the size of eQVzz/h, for the isotope's tabulated quadrupole moment Q (Stone, IAEA, INDC(NDS)-0833, 2021)."], "caution": "Some of these results are doubtful; see the notes after them.", "values": {"sites": {"Y": {"Vzz_1e21_V_per_m2": -2.99, "asymmetry": 0.0}, "Zr": {"Vzz_1e21_V_per_m2": -10.9, "asymmetry": 0.0, "isotope": "91Zr", "quadrupole_coupling_size_MHz": 46.5, "highest_NQR_line_MHz": 14.0}, "Zn": {"Vzz_1e21_V_per_m2": 6.07, "asymmetry": 0.13, "Vzz_axis": "along c", "isotope": "67Zn", "quadrupole_coupling_size_MHz": 17.9, "highest_NQR_line_MHz": 5.36}}}, "structure": {"cell": {"a": 7.497, "c": 3.3}, "sites": [["Y", "1a", 0, 0, 0], ["Zr", "2c", "1/3", "2/3", 0], ["Zn", "6k", 0.338, 0, 0.5]], "relaxed_in": "r²SCAN", "starting_structure": "a calculated one from the Alexandria database"}, "ground_state": {"method": "r²SCAN", "program": "dft", "energy_above_hull_meV_per_atom": 39, "magnetic_order": "none"}, "notes_on_the_results": {"notes": ["At Y and Zr, a coarser mesh of k-points may change the gradient by up to a quarter, or by 0.04 × 10²¹ V/m² where it is small."]}, "run_times": {"this_property": ["r²SCAN single point with electric field gradients (9 atoms, 3,025 k-points): 11 s on 16 vCPUs (AMD EPYC).", "r²SCAN single point with electric field gradients (9 atoms, 1,539 k-points): 22 s on 4 vCPUs (AMD EPYC).", "Together these used 4.4 vCPU-minutes."]}}